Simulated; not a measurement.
{"formula": "Mg4Ta2O9", "space_group": "P-3c1", "property": "a calculation that gave no result", "of": "the optical frequencies, with the atoms that move in each", "method": {"name": "lattice dynamics at Γ, starting from the crystal as relaxed in rVV10", "program": "VASP 6.6.1", "in_general": "The harmonic frequencies at the zone centre of the primitive cell are calculated in the ground state's own method and magnetic order, for a metal or an insulator. They leave out the longitudinal shift, anharmonicity and the rest of the zone, so they can't show that a crystal is stable. Against 15 or more crystals' measurements, r²SCAN's and HSE06's highest frequency was typically 2 or 3% off, more if soft. Our DFT code gives the force constants, or VASP the forces on displaced atoms, from which our own scripts take them. The scripts impose the crystal's symmetry and the acoustic sum rule, and find the modes."}, "notes": ["Its times may leave out other runs that it had begun."], "structure": {"cell": {"a": 5.211, "c": 14.195}, "sites": [["Mg", "4d", "1/3", "2/3", 0.0165], ["Mg", "4d", "1/3", "2/3", 0.3085], ["Ta", "4c", 0, 0, 0.1422], ["O", "6f", 0.2899, 0, 0.25], ["O", "12g", 0.0282, 0.3473, 0.9157]], "relaxed_in": "rVV10", "starting_structure": "a measured one from the Crystallography Open Database"}, "notes_on_the_results": {"notes": ["VASP's energy converged, but its forces still moved by over 0.0005 eV/Å between restarts, which our script counted as an unconverged SCF. That test of ours is probably too strict here."]}, "run_times": {"this_calculation": ["VASP, rVV10 forces in one displaced cell for Γ phonons, 11 runs (30 atoms, 36 k-points): 13 to 18 min each on 16 vCPUs, summing to 2.9 h.", "VASP, rVV10 forces in one displaced cell for Γ phonons, with its SCF unconverged (30 atoms, 36 k-points): 18 min on 16 vCPUs (AMD EPYC).", "Together these used 51 vCPU-hours."]}}